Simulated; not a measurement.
{"formula": "Na2PaSnSe4", "space_group": "P2/m", "property": "effective masses", "method": {"name": "r²SCAN+rVV10 without spin–orbit coupling or phonons, as the bare bands' conductivity masses, averaged over each edge's carriers at 300 K", "program": "The DFT code and BoltzTraP2 26.3.1", "known_error": "Our tests don't cover masses that fail their checks, or that are from a gap under 0.1 eV."}, "notes": ["Values are capped at 50 mₑ. A heavier mass is only rough, and the interpolation's noise can make it far too light.", "In reality an actinide's 5f bands are much changed by spin–orbit coupling and by correlation, which are left out, so the figures for any edge that is made of them are only a rough guide.", "The remaining notes are on the crystal's structure and ground state.", "Few compounds of Pa have been made, so a missing competing phase is likelier than usual.", "A partly filled 5f shell has several states in r²SCAN, and a calculation can end in one that is up to 0.1 eV per atom above the lowest, with another gap and another ranking of the magnetic orders.", "r²SCAN puts the filled 5f levels of protactinium too high and the empty ones too low, so the real gap may be much wider than r²SCAN's.", "r²SCAN+rVV10 can choose the wrong magnetic order, or give one to a crystal that really has none."], "caution": "Some of these results are doubtful; see the notes after them.", "structure": {"cell": {"a": 7.175, "b": 4.168, "c": 7.461, "beta": 108.97}, "sites": [["Na", "1a", 0, 0, 0], ["Na", "1f", 0, 0.5, 0.5], ["Pa", "1e", 0.5, 0.5, 0], ["Sn", "1g", 0.5, 0, 0.5], ["Se", "2m", 0.2635, 0, 0.7607], ["Se", "2n", 0.2647, 0.5, 0.2382]], "relaxed_in": "r²SCAN+rVV10", "starting_structure": "a calculated one from the Alexandria database"}, "values": {"electron_mass_mₑ": null, "hole_mass_mₑ": null}, "ground_state": {"method": "r²SCAN+rVV10", "program": "dft", "energy_above_hull_meV_per_atom": 43, "magnetic_order": "ferromagnetic"}, "notes_on_the_results": {"notes": ["Carrier masses, by BoltzTraP2 on the DFT code's bands in r²SCAN+rVV10 without spin–orbit coupling, whose gap is 0.08 eV. They are averaged over the carriers in all of a band edge's valleys at 300 K, with one relaxation time. Below, k is in the reciprocal axes of the conventional cell. The figures in these notes are only a guide, and aren't given as values.", "Electrons, whose edge lies at Γ: 1.63 mₑ along b, 2.28 at 2° from the normal to the ab plane and 5.40 at 2° from a, with a harmonic mean of 2.43. Their density-of-states mass, that of one band with both spins which would hold as many carriers as all their valleys do, is 2.19 mₑ. At the edge's own wavevector, the next band of its spin lies 0.09 eV higher. Among the states within 0.1 eV of the edge, that vertical distance falls to zero. The other spin's edge lies about 0.30 eV higher.", "Holes, whose edge lies at the zone-boundary point k = (0.5, 0, −0.5): 0.24 mₑ along b, 5.94 at 2° from c and 170 at 2° from the normal to the bc plane, with a harmonic mean of 0.68. Their density-of-states mass, that of one band with both spins which would hold as many carriers as all their valleys do, is 2.06 mₑ. At the edge's own wavevector, the next band of its spin lies 1.15 eV lower. Among the states within 0.1 eV of the edge, that vertical distance falls to about 0.98 eV. The other spin's edge lies about 1.04 eV lower.", "With a gap under 0.1 eV the masses are unsure, since a slight error in the levels could close it, or change a light mass greatly.", "The remaining notes are on the crystal's structure and ground state.", "The ground state's moments on protactinium are the spins alone, without the orbital moments that spin–orbit coupling brings. The real moments on protactinium, and their order, may be quite different, or they may vanish."]}, "run_times": {"this_property": ["r²SCAN+rVV10 single point with band energies, 5 runs (8 atoms, 480 k-points, spin-polarised): from 2.3 min (bands at 320 k-points) to 6.0 min (bands at 78 k-points) on 16 vCPUs, summing to 24 min.", "BoltzTraP2, band interpolation and Boltzmann transport (8 atoms, 7 bands, 582 irreducible k-points): 10 s on 4 vCPUs (AMD EPYC).", "Together these used 6.4 vCPU-hours."]}}